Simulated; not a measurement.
{"formula": "C10H8I2N2O2Pb", "space_group": "C2/c", "property": "spin–orbit splittings at the band edges", "method": {"name": "r²SCAN with spin–orbit coupling", "program": "dft", "known_error": "In our tests on 11 semiconductors with no atom heavier than tellurium, r²SCAN's split-off energies were typically 5% under the measured ones (in Carrier and Wei, arXiv:cond-mat/0403409), while its gaps are usually too narrow, and its spin splittings have had only one test against measurement (Sakano et al., arXiv:1205.3005)."}, "notes": ["The bands, and so the gap, were made self-consistent with spin–orbit coupling, with no atom moved.", "The crystal has an inversion, which with time reversal keeps every level twofold, so no band's spins are split.", "Coordinates of k are in the reciprocal axes of the conventional cell.", "The remaining notes are on the crystal's structure and ground state.", "The gap in r²SCAN+rVV10 is typically 20 to 30% too narrow, by our tests.", "With spin–orbit coupling a gap in r²SCAN+rVV10 is usually too narrow, so it needn't be nearer the real one than the gap without."], "values": {"r²SCAN_gap_without_the_coupling_eV": 2.5, "r²SCAN_gap_with_the_coupling_eV": 2.32, "valence_top_at": "near k = (0.58, 0, −0.25)", "conduction_bottom_at": "near k = (0.33, 0, 0)", "valence_spin_splitting_meV": 0, "valence_spin_splitting_coefficient_α_eV_Å": 0, "conduction_spin_splitting_meV": 0, "conduction_spin_splitting_coefficient_α_eV_Å": 0}, "structure": {"cell": {"a": 18.708, "b": 8.456, "c": 9.513, "beta": 115.13}, "sites": [["N", "8f", 0.089, 0.0938, 0.2923], ["H", "8f", 0.0374, 0.2371, 0.9173], ["H", "8f", 0.1823, 0.2452, 0.0814], ["H", "8f", 0.1992, 0.1904, 0.3599], ["H", "8f", 0.2339, 0.4745, 0.9476], ["Pb", "4e", 0, 0.4345, 0.25], ["C", "8f", 0.0422, 0.0246, 0.8032], ["C", "8f", 0.0759, 0.1468, 0.9071], ["C", "8f", 0.1566, 0.1494, 0.9997], ["C", "8f", 0.1678, 0.0923, 0.3801], ["C", "8f", 0.2028, 0.0285, 0.9841], ["O", "8f", 0.058, 0.208, 0.1914], ["I", "8f", 0.1221, 0.3907, 0.6075]], "relaxed_in": "r²SCAN+rVV10", "starting_structure": "a measured one from the Crystallography Open Database"}, "ground_state": {"method": "r²SCAN+rVV10", "program": "dft", "energy_above_hull_meV_per_atom": 346, "magnetic_order": "none"}, "notes_on_the_results": {"notes": ["Without the coupling, the conduction edge at Γ has three levels within 251 meV. With it, the second pair of levels there lies 218 meV higher than the first, and the third 304 meV higher. The closest fit to one threefold level has a split-off energy of 141 meV. That doesn't count as a value, since without the coupling another level lies only 234 meV beyond them, and may be among those pairs.", "Without the coupling, the valence edge isn't a threefold level that lies clear of the other bands, so it gets no split-off energy."]}, "run_times": {"this_property": ["r²SCAN single point, 2 runs (50 atoms): 11 s (16 k-points) and 17 s (60 k-points) on 16 vCPUs (AMD EPYC).", "r²SCAN single point with band energies, 2 runs (50 atoms, 16 k-points): 17 s (bands at 32 k-points) and 24 s (bands at 52 k-points) on 16 vCPUs (AMD EPYC).", "r²SCAN+SOC single point with band energies (50 atoms, 16 k-points, with a search for the band edges over many further k-points): 23 s on 16 vCPUs (AMD EPYC).", "Together these used 25 vCPU-minutes."]}}